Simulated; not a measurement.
{"formula": "SrCaFeNbO6", "space_group": "F-43m", "property": "orbital make-up of the electronic states", "method": {"name": "r²SCAN+U (U = 2.5 eV on Fe), with Löwdin's projections of the states", "program": "our DFT code", "known_error": "In our tests on eleven compounds of Cr to Ni, VASP's U, which acts on other orbitals than our DFT code's, gave the d states 1 to 9 points more of the valence edge, in one made the lowest empty state another band's, and moved the d states' centre up by up to 0.4 eV and the anion's p down by up to 0.6 in the five where those were compared, while another choice of orbitals often changes a share by 10 to 60% of itself."}, "notes": ["Our DFT code projects the states on free atoms' orbitals, made orthogonal by Löwdin's method, and our own script averages over energy, so counts and shares are approximate.", "A shell's centre is the mean energy of the middle 80% of its filled states, over all its element's atoms, and its marks are the means around their 10% and 90% points. Its count includes its share of the bonds, so a formally empty shell has one too.", "What a shell has below the lowest energy that is counted, as in the 2s bands of N, O and F, is left out, so its count can be short.", "Energies are from the valence-band top, and states are counted down to −12 eV. A shell may have gaps between its marks, so its centre is a mean and needn't be a level. Weight in a distant band can pull a mark far out, and the centre too.", "The U lowers the filled states of the shell that it acts on and raises the empty ones, so these figures depend on its size.", "The shares of the highest filled and the lowest empty state are means over any states that are degenerate with them. Those within 0.3 eV can differ, since a flatter band nearby can outweigh that state.", "The rest of the states lies in shells that aren't named, such as most elements' outer s, or in no orbital, as between the atoms. Most metals' empty p shells aren't projected on, so their neighbours' counts and shares take in part of that weight.", "The empty d shells of Sr and Ca are projected on for the shares, and not for the counts.", "The d shells of Sr and Ca are wide enough to take in part of the neighbours' states, so their weight in the filled states can be too high.", "The remaining notes are on the crystal's structure and ground state.", "In our tests on oxides, the gap in r²SCAN with a U missed measured ones by 0.5 eV on average, and was about as often too wide as too narrow.", "r²SCAN+U can choose the wrong magnetic order, or give one to a crystal that really has none."], "structure": {"cell": {"a": 7.909}, "sites": [["Sr", "4a", 0, 0, 0], ["Ca", "4b", 0.5, 0.5, 0.5], ["Fe", "4c", 0.25, 0.25, 0.25], ["Nb", "4d", 0.75, 0.75, 0.75], ["O", "24g", 0.5013, 0.25, 0.25]], "relaxed_in": "r²SCAN+U (U = 2.5 eV on Fe)", "starting_structure": "a calculated one from the Materials Project"}, "values": {"filled_shells": {"Fe 3d": {"electrons_per_atom": 5.6, "centre_eV": -5.4, "lower_mark_eV": -6.6, "upper_mark_eV": -1.4}, "Nb 4d": {"electrons_per_atom": 2.6, "centre_eV": -3.95, "lower_mark_eV": -5.4, "upper_mark_eV": -2.4}, "O 2p": {"electrons_per_atom": 5.1, "centre_eV": -2.36, "lower_mark_eV": -4.8, "upper_mark_eV": -0.6}}, "shares_within_0.3_eV_of_the_valence_band_top_percent": {"O 2p": 77, "Fe 3d": 16, "Nb 4d": 2, "the rest": 5}, "shares_within_0.3_eV_of_the_conduction_band_bottom_percent": {"Fe 3d": 70, "Nb 4d": 19, "O 2p": 7, "Ca 3d": 1, "Sr 4d": 1, "the rest": 2}, "shares_of_the_highest_filled_state_percent": {"O 2p": 80, "Fe 3d": 14, "Nb 4d": 2, "the rest": 4}, "shares_of_the_lowest_empty_state_percent": {"Fe 3d": 67, "Nb 4d": 22, "O 2p": 5, "Ca 3d": 2, "Sr 4d": 2, "the rest": 3}}, "ground_state": {"method": "r²SCAN+U", "program": "our DFT code", "energy_above_hull_meV_per_atom": 59, "magnetic_order": "antiferromagnetic"}, "run_times": {"this_property": ["Our DFT code, r²SCAN+U single point with density of states, 2 runs (20 atoms, 6×6×6 k-mesh, 12×12×12 k-mesh for the density of states, spin-polarised): 2.5 min each on 16 vCPUs (AMD EPYC).", "Of these, the runs added for the analysis of the shells (methods run: r²SCAN+U) used 41 vCPU-minutes.", "Of these, the runs added for the analysis of the band edges (methods run: r²SCAN+U) used 41 vCPU-minutes.", "A calculation may also rest on runs that weren't added for it."]}}